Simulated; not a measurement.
{"formula": "YAl3(BO3)4", "space_group": "R32", "property": "sound speeds, the Debye temperature, and rough estimates of the thermal conductivity", "method": {"name": "Christoffel's equation for sound, starting from the crystal as relaxed in optB86b-vdW", "program": "VASP 6.6.1", "run_in": "optB86b-vdW", "by_quantity": ["Debye temperature, longitudinal speed of sound, transverse speed of sound: optB86b-vdW, from the elastic constants"], "in_general": "The elastic constants, from strained cells in the ground state's own method, give the speeds and the Debye temperature. Cahill's model gives the conductivity of a glass, and Slack's formula a rough one for the crystal, with no scattering calculated and the anharmonicity guessed from Poisson's ratio. In our test on 51 measured crystals, with r²SCAN's elastic constants, Slack's was typically off by a factor of 2.6, either way. The ground state's own program gives the stresses. Our own scripts fit the elastic constants to them, and apply the published formulas.", "as_run": ["These runs relaxed the crystal again, and strained it, with the PAW file Y_sv."]}, "structure": {"cell": {"a": 9.334, "c": 7.237}, "sites": [["Y", "3a", 0, 0, 0], ["Al", "9d", 0.4446, 0, 0], ["B", "3b", 0, 0, 0.5], ["B", "9e", 0.5567, 0, 0.5], ["O", "9e", 0.1488, 0, 0.5], ["O", "9e", 0.4083, 0, 0.5], ["O", "18f", 0.0328, 0.8165, 0.1875]], "relaxed_in": "optB86b-vdW", "starting_structure": "a calculated one from the Materials Project"}, "values": {"longitudinal_sound_speed_of_a_polycrystal_in_km/s": 9.12, "shear_sound_speed_of_a_polycrystal_in_km/s": 4.8, "Debye_mean_of_the_sound_speeds_in_km/s": 5.29, "highest_sound_speed_in_any_direction_in_km/s": 10.43, "lowest_sound_speed_in_any_direction_in_km/s": 3.85, "acoustic_impedance_of_a_polycrystal_in_MRayl": 33.7, "Debye_temperature_from_the_elastic_constants_in_K": 754, "least_lattice_thermal_conductivity_at_300_K_by_Cahill's_model_in_W/(m_K)": 1.61, "lattice_thermal_conductivity_at_300_K_by_Slack's_formula_in_W/(m_K)": 7.6}, "notes_on_the_results": {"notes": ["Sound, from the elastic constants by VASP's optB86b-vdW: in a polycrystal 9.12 km/s lengthwise and 4.80 in shear, from a bulk modulus of 194 GPa, a shear modulus of 85.0 GPa and a density of 3.70 g/cm³. Its acoustic impedance is 33.7 MRayl.", "The three waves' speeds in km/s are 10.32, 5.51 and 3.85 along a; 8.37, 4.36 and 4.36 along c. Over all directions they range from 3.85 to 10.43.", "Debye temperature: 754 K, from a mean speed of 5.29 km/s, which is over the single crystal's directions and weights the slowest waves most.", "Cahill's model gives 1.61 W/(m K) at 300 K for the conductivity that its lattice would have as a glass, which is roughly the least that it could have.", "Slack's formula gives 7.6 W/(m K) at 300 K, for 20 atoms in the primitive cell and a Grüneisen parameter of 1.83, which is only guessed from Poisson's ratio, 0.31. No scattering of phonons was calculated.", "These runs relaxed the crystal again, and strained it, with the PAW file Y_sv. The structure given here is from a relaxation with Y_sv_GW, and its volume is within 0.1% of theirs."]}, "run_times": {"this_calculation": ["VASP, optB86b-vdW single point for the elastic constants, 2 runs (20 atoms): 34 s (3×3×3 k-mesh, spin-polarised, light settings) and 55 s (5×5×5 k-mesh) on 32 vCPUs (AMD EPYC).", "VASP, optB86b-vdW relaxation for the elastic constants (20 atoms, 3×3×3 k-mesh, 3 steps): 67 s on 32 vCPUs (AMD EPYC).", "The learned potential PET-OMat, finite-difference Hessian to precondition DFT's relaxation for the elastic constants, 5 runs (20 atoms): 14 to 17 s each on 4 vCPUs, summing to 75 s.", "VASP, optB86b-vdW relaxation in a fixed cell for the elastic constants, 5 runs (20 atoms, 100 k-points): from 61 s (2 steps) to 4.3 min (3 steps) on 32 vCPUs (AMD EPYC), summing to 12 min.", "Together these used 7.9 vCPU-hours."]}}